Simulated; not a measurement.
{"formula": "Ti3GeO8", "space_group": "C222", "property": "point defect", "of": {"defect": "Cl on O's site", "site": ["O", "8l", 0.2472, 0.4593, 0.7456]}, "method": {"name": "r²SCAN supercell at one k-point, searched from several starting structures in PBEsol, relaxed in VASP, given its energies by single points in our DFT code, corrected for its size, and set against HSE06's band edges", "program": "VASP 6.6.1 for the supercells' structures, with our DFT code for their energies, our DFT code for the band edges and the permittivity, and pydefect 0.10.1 for the correction", "known_error": "Twenty donors' levels were 0.15 eV from measured ones on average, but the seven deeper than 0.1 eV were 0.4 off and the worst 1.4; formation energies were 0.5 eV off for Schottky and Frenkel pairs, nearly all in halides, and a like calculation of neutral oxygen vacancies was 0.8 eV off. All those tests but the oxygen vacancies' had VASP's energies for the supercells, and not our DFT code's. The cells weren't relaxed again in our DFT code, which would usually change the energies only slightly. A capture's relaxation and emission peak are more sensitive to that."}, "notes": ["Charges from +1 to −1 were calculated, in a supercell of 72 atoms whose images lie 9.6 Å apart. There, at one mean-value k-point, away from Γ, VASP relaxed twelve defect structures with PBEsol, and then, with r²SCAN, the best at each charge that the defect held. A relaxation stops, often at its first step in the second functional, once it is predicted to gain under 4 meV more in the first or 8 meV in the second, and that gain is counted. One that runs out of steps may have up to 50 meV left. The size correction (after Kumagai and Oba) uses a static permittivity of 21 to 34 by axis. Of three sites it is on the one that is lowest at a charge of +1, by 0.22 and 0.29 eV in PBEsol. Its other charges were started only there, and on another site its levels may differ.", "Only the nearest neighbours are listed, so longer bonds may be left out. In such a compound of Ti, HSE06's gap may be too wide as well as too narrow, and the levels' depths err with it. The edges' error also passes into the formation energies of charged states, and of those with a shallow or localised carrier.", "The remaining notes are on the crystal's structure and ground state.", "The gap in r²SCAN is typically 20 to 30% too narrow, by our tests."], "caution": "Some of these results are doubtful; see the notes after them.", "structure": {"cell": {"a": 5.296, "b": 9.565, "c": 5.297}, "sites": [["Ti", "2a", 0, 0, 0], ["Ti", "4k", 0.25, 0.25, 0.7498], ["Ge", "2c", 0.5, 0, 0.5], ["O", "4g", 0, 0.2047, 0], ["O", "4h", 0, 0.301, 0.5], ["O", "8l", 0.2472, 0.4593, 0.7456]], "relaxed_in": "r²SCAN", "starting_structure": "a calculated one from the Alexandria database"}, "values": {"host_band_gap_eV": 3.96, "stable_charges": [1, 0], "further_charges_may_be_stable": true, "transition_levels": [{"charges": "+1/0", "above_valence_band_eV": 3.68, "below_conduction_band_eV": 0.29, "kind": "electron localised at the defect"}], "formation_energy_with_fermi_level_at_valence_band_top_eV": {"+1": -1.02, "0": 2.66}, "formation_energy_with_fermi_level_in_mid_gap_eV": 0.96, "growth_for_these_energies": {"favours_the_defect": "most", "chemical_potentials_from_elements_at_0_K_eV": {"Cl": -1.37, "O": -2.73}, "in_equilibrium_with": ["the phases into which the crystal would decompose, in its place", "elemental Ge", "solid GeO₂ from the Materials Project", "solid GeCl₄ from the Materials Project"]}, "unpaired_electrons": {"+1": 0, "0": 1}, "capture_of_a_carrier": {"charge_before": 0, "captures": "hole", "zero_phonon_line_eV": 3.68, "relaxation_energy_eV": 0.66, "mean_phonon_energy_meV": 86, "huang_rhys_factor": 7.6, "classical_barrier_to_nonradiative_capture_eV": 3.48, "emission_peak_if_radiative_eV": 3.02, "emission_width_at_300_K_eV": 0.58}}, "ground_state": {"method": "r²SCAN", "program": "our DFT code", "energy_above_hull_meV_per_atom": 30, "magnetic_order": "none"}, "notes_on_the_results": {"notes": ["Aligned by the mean electrostatic potential, HSE06's valence-band top lies 0.69 eV below r²SCAN's, and its conduction-band bottom 0.50 eV above r²SCAN's, whose gap is 2.77 eV with the supercell's settings. Unless it is said below, a deep level stays put while those edges move, so its depth changes by that edge's shift.", "The formation energies and levels are from single points in our DFT code with r²SCAN, at the same k-point, on the structures that VASP relaxed: the perfect cell's and the defect's at a charge of +1, and also as the trapped electron distorts it. The elements' energies are our DFT code's too, as the chemical potentials are. The structures, the spins, the orbitals that decide which states count and the relaxation that follows a capture are VASP's. So are r²SCAN's own gap and band edges above, and the energy by which the perfect crystal traps a carrier, which therefore compares only roughly with the energies here.", "At the level (+1/0) the electron is localised on a single Ti (one with 1 Cl and 5 O neighbours). Its energy is taken from the orbital that it fills, in the distorted cell with that orbital empty, since r²SCAN would spread it out, and moves with the conduction-band bottom from r²SCAN to HSE06. It isn't known whether the defect can turn negative, since no starting structure put a second electron into the first one's distortion.", "At a charge of +1, it has 1 Ge at 2.23 Å, 2 Ti at 2.33 to 2.48 Å and 4 O at 2.59 to 2.71 Å, where O had 1 Ge at 1.89 Å, 2 Ti at 1.94 to 2.00 Å and 4 O at 2.39 to 2.79 Å, and lies 0.7 Å off the site. At a charge of 0 the defect has the localised electron. 73% of its orbital is on one Ti. The Ti's 5 bonds to O, of 1.90 to 1.98 Å, lengthen by between 0.01 and 0.09 Å, and its bond to Cl, of 2.48 Å, lengthens by 0.03 Å.", "These energies put the crystal 30 meV per atom above its competing phases of other formulas, which is within the functional's error, so it is taken as level with them, which narrows the chemical potentials' range or fixes them.", "At a charge of 0 the defect can capture a hole from the valence-band top, which frees 3.68 eV. The atoms then move, by 1.0 amu^½ Å in mass-weighted distance, and give 0.66 eV to phonons, so the emission peaks at 3.02 eV. Of that relaxation, 0.29 eV is the correction for the cell's size, mostly for the ions' polarisation beyond it. The motion and its forces are only those within the cell. By the forces that set off that motion, the phonons' mean energy is 86 meV, and so the Huang–Rhys factor is 7.6. That makes the band 0.56 eV wide at half its height in the cold, and 0.58 eV at 300 K. The two states' parabolas cross 3.5 eV up, which is the classical barrier to capture without light. Any error in HSE06's gap passes into these energies. Stiff modes rule the phonons' mean energy, so the Huang–Rhys factor is a lower bound. The hole is taken from its band's edge, though by this method it first traps itself in this crystal, by 0.54 eV, which would lower the zero-phonon line by as much. In our tests in GaN, this method's emission peaks were 0.15 to 0.9 eV too low.", "At a charge of −1 the extra electrons spread widely from each of the search's usual starting structures that settled in PBEsol, whose conduction band lies too low. So four distorted starting structures were relaxed again at a k-point where that band lies 0.20 eV higher. None gave a settled structure with those electrons localised in the gap. A DX centre isn't ruled out.", "Cl₂ and O₂ are taken as no richer than at 1000 K and 1 bar, and all else is at 0 K. With the Fermi level less than 1.02 eV above the valence-band top its energy is below zero, so it would form until it had pushed the Fermi level back. The supercell's shape and volume were held, and the strain around this Cl reaches its images, so the formation energies may be too high or too low."]}, "run_times": {"this_property": ["Our DFT code, r²SCAN single point, 4 runs: from 13 s (12 atoms, 72 k-points) to 52 s (72 atoms, 1 k-point, charged cell) on 4 vCPUs (Intel Xeon), summing to 2.0 min.", "Our DFT code, HSE06 single point with band energies (12 atoms, 90 k-points, bands at 4 k-points): 68 s on 16 vCPUs (AMD EPYC).", "Our DFT code, r²SCAN single point with band energies, 2 runs (12 atoms, 162 k-points): 10 s (bands at 4 k-points) and 33 s (bands at 16 k-points) on 4 vCPUs.", "Our DFT code, r²SCAN DFPT Γ-point phonons, permittivity and Born charges with their ground state (12 atoms, 5×5×5 k-mesh, further k-points of its own for the field's response): 3.0 min on 4 vCPUs (Intel Xeon Platinum 8488C).", "pydefect, finite-size charge corrections, 18 runs: 2 to 4 s each on 4 vCPUs, summing to 46 s.", "Its runs, timed or not, include those on the perfect crystal, and any on an element, but not those behind its hull of competing phases."]}}